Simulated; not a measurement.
{"formula": "YNi3Al9", "space_group": "R32", "property": "pair of antisites", "of": {"defect": "Al and Ni on each other's sites", "charge": 0}, "method": {"name": "r²SCAN supercell, relaxed in a fixed cell", "program": "dft", "known_error": "It wasn't checked against measurement; in our tests larger cells changed it by up to 0.52 eV, and may change it by more where the two atoms aren't neighbours or leave their sites."}, "notes": ["Two nearby atoms of unlike elements, from among Al, Ni and Y, were exchanged in a supercell of 78 atoms that repeats every 10.0 Å, and all atoms were relaxed in the fixed cell.", "An element's sites are numbered in the order in which the structure lists them."], "values": {"energy_to_exchange_two_nearby_atoms_eV": 1.99}, "structure": {"cell": {"a": 7.246, "c": 27.264}, "sites": [["Y", "6c", 0, 0, 0.1669], ["Ni", "18f", 0, 0.3397, 0.582], ["Al", "6c", 0, 0, 0.0519], ["Al", "6c", 0, 0, 0.2818], ["Al", "6c", 0, 0, 0.3869], ["Al", "9d", 0.3341, 0, 0], ["Al", "9e", 0.208, 0, 0.5], ["Al", "18f", 0, 0.6708, 0.432]], "relaxed_in": "r²SCAN", "starting_structure": "a calculated one from the Open Quantum Materials Database"}, "ground_state": {"method": "r²SCAN", "program": "dft", "energy_above_hull_meV_per_atom": 0, "magnetic_order": "none"}, "notes_on_the_results": {"notes": ["The cheapest pair that stays exchanged is Al3–Ni (2.60 Å), whose exchange takes 1.99 eV.", "The mean distance to the atoms that were nearest to each site goes from 2.72 to 2.64 Å with Ni on Al3's site (8 Al and 2 Ni, which end at 2.47 to 2.91 Å) and from 2.46 to 2.59 Å with Al on Ni's site (7 Al, which end at 2.50 to 2.71 Å). The only distance that shortens by 0.4 Å or more, to under 3.6 Å, is Al–Al, from 3.61 to 3.17 Å.", "A learned potential (PET-OMat) gave DFT its first guesses, and found no other low minimum by pushing the atoms around this pair, leaving aside any in which it goes back. Also relaxed: Al1–Ni (2.55 Å), 0.10 eV higher; Al2–Ni (2.56 Å), 0.11 eV higher; Al5–Ni (2.43 Å), 0.36 eV higher; Al6–Ni (2.43 Å), 0.58 eV higher; Al4–Ni (2.31 Å), 0.63 eV higher; Al6–Ni (2.45 Å), 0.73 eV higher; Ni–Y (5.34 Å) from its first guess, 4.61 eV higher; Ni–Y (5.34 Å) from a pushed guess, 4.71 eV higher. Part of that comparison is only on the relaxation's coarser k-points. Ni–Y (3.27 Å) doesn't count, since on relaxing one of the two atoms goes back to its own site. Further pairs were relaxed only with that potential, which puts Al5–Y (2.98 Å), Al4–Y (5.15 Å), Al4–Y (5.14 Å) and 4 more higher, though it can misrank them."]}, "run_times": {"this_property": ["The learned potential PET-OMat, relaxations of a supercell with an antisite pair, 2 runs (78 atoms): 56 s (15 defect positions) and 68 s (1 defect position) on 16 vCPUs (AMD EPYC).", "r²SCAN relaxation in a fixed cell, 12 runs (78 atoms, 16 k-points): from 41 s (4 steps) to 4.3 min (28 steps) on 16 vCPUs (AMD EPYC), summing to 14 min.", "r²SCAN single point, 26 runs: from 47 s (26 atoms, 360 k-points) to 3.7 min (78 atoms, 120 k-points) on 16 vCPUs, summing to 49 min.", "r²SCAN single point (26 atoms, 48 k-points): 33 s on 4 vCPUs (AMD EPYC).", "Together these used 17 vCPU-hours.", "Its runs, timed or not, include those on the perfect crystal."]}}